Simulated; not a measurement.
{"formula": "MnCo2ZnN", "space_group": "P4/mmm", "property": "magnetocrystalline anisotropy and orbital moments", "method": {"name": "r²SCAN with spin–orbit coupling, in the projected form, by second variation, summed by tetrahedra, without the spins' canting", "program": "dft", "known_error": "On 20 ferromagnetic metals in our tests, given their measured structures and orders, it had the measured easy direction for 16 and the anisotropy constant within a factor of two for 10, but another order can reverse its sign. r²SCAN has no unique form for spins that can tilt. On 60 random magnets with small cells, in the DFT code but with smearing, older PAW data and coarser k-meshes, the spin–orbit part in its multicollinear form, which we trust less, differed from the projected form's by a median of 21%, and had the other sign for 6."}, "notes": ["The anisotropy is for 0 K, and includes the dipolar energy. We haven't tested the orbital moments against measurements.", "The remaining notes are on the crystal's structure and ground state.", "r²SCAN can give a metal moments that are too large, or that the real one lacks, and can choose the wrong order.", "r²SCAN puts the magnetic metals Cr, Fe and Co too low in energy beside many of their compounds, so this crystal's energy above the hull may be too high."], "values": {"anisotropy_constant_MJ_per_m3": -0.95, "anisotropy_energy_meV_per_magnetic_atom": -0.11, "easy_plane_at_right_angles_to": "c", "direction_is_clear_of_the_k_point_error": true, "field_that_turns_it_out_of_the_plane_T": 1.9, "spin_magnetisation_T": 1.25, "orbital_moments_μB": {"spins along c": {"Mn": 0.019, "Co": 0.041, "Zn": -0.002, "N": 0.004}, "spins along a": {"Mn": 0.013, "Co": 0.067, "Zn": -0.002, "N": 0.002}}}, "structure": {"cell": {"a": 3.755, "c": 3.867}, "sites": [["Mn", "1a", 0, 0, 0], ["Co", "2e", 0, 0.5, 0.5], ["Zn", "1c", 0.5, 0.5, 0], ["N", "1b", 0, 0, 0.5]], "relaxed_in": "r²SCAN", "starting_structure": "a calculated one from the Open Quantum Materials Database"}, "ground_state": {"method": "r²SCAN", "program": "dft", "energy_above_hull_meV_per_atom": 87, "magnetic_order": "ferromagnetic"}, "notes_on_the_results": {"notes": ["Spin–orbit coupling is added to the collinear state by second variation. In r²SCAN the spin moments within atomic spheres are Mn 2.96, Co 1.30, Zn −0.10 μB. The magnetic atoms are taken to be those of Mn and Co.", "The spins lie in the plane at right angles to c. Along c they cost 0.108 meV per magnetic atom more, so K = −0.95 MJ/m³, to within about 0.06 from the k-points and how they are summed.", "In meV per magnetic atom, the energy along a less that along c is made of −0.138 from spin–orbit coupling in second variation with smearing, +0.014 from removing the smearing and +0.016 from the dipolar fields between the atoms (without a sample's shape). Half the change in each element's spin–orbit energy is Mn −0.151, Co +0.019, Zn −0.006, N +0.000. That splits what two elements cause together equally between them, and would add up to the first part if second order were exact.", "Orbital moments are means over a site's atoms, projected on orthogonalised (Löwdin) atomic orbitals, in second variation, and positive where parallel to the atom's spin.", "As a magnet it has no easy axis, and so no magnetic hardness.", "The dipolar part is summed over the spin density of the run without spin–orbit coupling. It leaves out each atom's field on itself, taking an atom to be all the points that lie nearest to it. With touching spheres as the atoms, it would be +0.009 meV per magnetic atom, in place of +0.016.", "In its projected form, r²SCAN sees the spin density only along the direction that is being tested, so a tilt of the spins away from that direction has no exchange field. Symmetry lets the spins cant when they lie along some of these directions. The projected form leaves out the energy of that canting, which can exceed the whole anisotropy, and reverse its sign.", "The finest k-mesh has 5,488 points. The directions' energies are summed on it by tetrahedra, which have no smearing but converge more slowly with the k-mesh. The density, the spin and orbital moments and the elements' shares have a Gaussian smearing of 0.1 eV. The PAW data and the cutoff, of 561 eV, are the defaults of the DFT code."]}, "run_times": {"this_property": ["r²SCAN single point (5 atoms, 686 k-points, spin-polarised): 24 s on 4 vCPUs (Intel Xeon).", "NumPy and SciPy, dipolar sum over the spin density: 4 s on 4 vCPUs (Intel Xeon).", "r²SCAN single point with force-theorem magnetic anisotropy, continued from the converged state (5 atoms, 686 k-points, 5,488-point k-mesh for the non-self-consistent bands, spin-polarised): 2.5 min on 4 vCPUs (Intel Xeon).", "Together these used 12 vCPU-minutes."]}}